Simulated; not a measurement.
{"formula": "Ba5Ho8Mn4O21", "space_group": "I4/m", "property": "electric field gradients and quadrupole couplings", "method": {"name": "r²SCAN+U (U = 1.7 eV on Mn)", "program": "our DFT code", "known_error": "In our tests on 74 crystals, none a known magnet or with a U, 83 quadrupole couplings lay typically 10% from the measured ones, but small ones can be far off, and in four salts with nearly degenerate d orbitals Fe's Mössbauer splittings were mostly 1.6 to 3 times too large."}, "notes": ["The gradients are for atoms at rest. Vzz is the tensor's principal value of largest size. A coupling is the size of eQVzz/h, for the isotope's tabulated quadrupole moment Q (Stone, IAEA, INDC(NDS)-0833, 2021). A site's number counts its element's sites in the structure's order.", "The gradients are those of the magnetic state, whose order, uneven filling of the orbitals or slight distortion can give a site a gradient or an asymmetry that the structure's symmetry forbids. Where it makes a site's atoms differ, the largest is given. An NQR line leaves out the hyperfine field of that order, which would split it.", "Any hyperfine field from the 4f moments of Ho is left out.", "The remaining notes are on the crystal's structure and ground state.", "Ho is calculated as trivalent, with its 4f electrons held in the core, so their moment and levels are left out. Its PAW file is pslibrary's, regenerated with an added f projector that was set by agreement with VASP.", "In our tests on oxides of divalent Mn or Ni, the gap in r²SCAN with a U was mostly too narrow, by up to 1.8 eV.", "r²SCAN+U can choose the wrong magnetic order, or give one to a crystal that really has none."], "caution": "Some of these results are doubtful; see the notes after them.", "values": {"sites": {"Ba1": {"Vzz_1e21_V_per_m2": -8.32, "asymmetry": 0.0, "isotope": "137Ba", "quadrupole_coupling_size_MHz": 47.5, "highest_NQR_line_MHz": 23.8}, "Ba2": {"Vzz_1e21_V_per_m2": 6.78, "asymmetry": 0.23, "isotope": "137Ba", "quadrupole_coupling_size_MHz": 38.7, "highest_NQR_line_MHz": 19.5}, "Ho1": {"Vzz_1e21_V_per_m2": null}, "Ho2": {"Vzz_1e21_V_per_m2": null}, "Mn": {"Vzz_1e21_V_per_m2": 4.64, "asymmetry": 0.18, "Vzz_axis": "at right angles to c", "isotope": "55Mn", "quadrupole_coupling_size_MHz": 37.0, "highest_NQR_line_MHz": 11.0}, "O1": {"Vzz_1e21_V_per_m2": -0.48, "asymmetry": 0.0, "isotope": "17O", "quadrupole_coupling_size_MHz": 0.3, "highest_NQR_line_MHz": 0.09}, "O2": {"Vzz_1e21_V_per_m2": 1.02, "asymmetry": 0.71, "isotope": "17O", "quadrupole_coupling_size_MHz": 0.631, "highest_NQR_line_MHz": 0.175}, "O3": {"Vzz_1e21_V_per_m2": -0.99, "asymmetry": 0.29, "isotope": "17O", "quadrupole_coupling_size_MHz": 0.612, "highest_NQR_line_MHz": 0.181}, "O4": {"Vzz_1e21_V_per_m2": -1.15, "asymmetry": 0.82, "isotope": "17O", "quadrupole_coupling_size_MHz": 0.713, "highest_NQR_line_MHz": 0.194}}}, "structure": {"cell": {"a": 13.805, "c": 5.724}, "sites": [["Ba", "2a", 0, 0, 0], ["Ba", "8h", 0.1396, 0.4649, 0], ["Ho", "8h", 0.1699, 0.7521, 0], ["Ho", "8h", 0.3583, 0.5887, 0], ["Mn", "8h", 0.04, 0.2485, 0], ["O", "2b", 0, 0, 0.5], ["O", "8h", 0.0395, 0.6278, 0], ["O", "16i", 0.0489, 0.8227, 0.252], ["O", "16i", 0.1493, 0.2568, 0.2513]], "relaxed_in": "r²SCAN+U (U = 1.7 eV on Mn)", "starting_structure": "a measured one from the Crystallography Open Database"}, "ground_state": {"method": "r²SCAN+U", "program": "our DFT code", "energy_above_hull_meV_per_atom": 0, "magnetic_order_without_4f_moments": "antiferromagnetic"}, "notes_on_the_results": {"notes": ["In 10²¹ V/m², Vzz comes out as +7.16 (asymmetry 0.08) at Ho1 and −7.85 (asymmetry 0.99) at Ho2. That isn't given as a value, since the 4f electrons are frozen as a round shell, which leaves out their own gradient.", "By Löwdin's projections, Mn's d orbitals hold 5.28 electrons, and dxy + dx²−y² − (dxz + dyz)/2 − dz² is +0.05, with z along the axis of Vzz. These counts move charge from anions to cations, so they compare only between sites with like neighbours, and to about 0.03 electron. A positive imbalance makes Vzz more positive, but uneven p orbitals, which aren't counted, often outweigh it.", "Where the asymmetry is near 1, Vzz's sign and axis say little.", "The remaining notes are on the crystal's structure and ground state.", "In rougher runs, whose k-points may differ, another magnetic order lies only 2.2 meV per Mn above the one that is given, and has a gap in r²SCAN+U that is about 0.3 eV narrower."]}, "run_times": {"this_property": ["Our DFT code, r²SCAN+U single point with electric field gradients (76 atoms, 48 k-points, spin-polarised): 4.9 min on 16 vCPUs (AMD EPYC).", "Our DFT code, r²SCAN+U single point (76 atoms, 48 k-points, spin-polarised): 2.7 min on 32 vCPUs (AMD EPYC).", "Together these used 2.7 vCPU-hours."]}}